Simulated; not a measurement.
{"formula": "GaCl", "space_group": "C2/m", "property": "spin–orbit splittings at the band edges", "method": {"name": "r²SCAN with spin–orbit coupling", "program": "dft", "known_error": "In our tests on 11 semiconductors with no atom heavier than tellurium, r²SCAN's split-off energies were typically 5% under the measured ones (in Carrier and Wei, arXiv:cond-mat/0403409), while its gaps are usually too narrow, and its spin splittings have had only one test against measurement (Sakano et al., arXiv:1205.3005)."}, "notes": ["The bands, and so the gap, were made self-consistent with spin–orbit coupling, with no atom moved.", "The crystal has an inversion, which with time reversal keeps every level twofold, so no band's spins are split.", "Coordinates of k are in the reciprocal axes of the conventional cell."], "caution": "The crystal's structure or ground state is in some doubt; see the notes after the results.", "structure": {"cell": {"a": 8.756, "b": 4.603, "c": 5.897, "beta": 116.55}, "sites": [["Ga", "4i", 0.1994, 0, -0.0017], ["Cl", "4i", 0.0945, 0, 0.3126]], "relaxed_in": "r²SCAN+rVV10", "starting_structure": "a calculated one from the Alexandria database"}, "values": {"r²SCAN_gap_without_the_coupling_eV": 0.79, "r²SCAN_gap_with_the_coupling_eV": 0.79, "valence_top_at": "zone-boundary point k = (1, 0, 0)", "conduction_bottom_at": "zone-boundary point k = (0, 0, 0.5)", "valence_spin_splitting_meV": 0, "valence_spin_splitting_coefficient_α_eV_Å": 0, "conduction_spin_splitting_meV": 0, "conduction_spin_splitting_coefficient_α_eV_Å": 0}, "ground_state": {"method": "r²SCAN+rVV10", "program": "dft", "energy_above_hull_meV_per_atom": 44, "magnetic_order": "none"}, "notes_on_the_results": {"notes": ["Without the coupling, neither edge is a threefold level that lies clear of the other bands, so no split-off energy is given.", "The remaining notes are on the crystal's structure and ground state.", "Learned potentials relaxed some other structures of this formula and put them higher, and DFT didn't calculate them, so one may still be lower.", "At its size, the gap in r²SCAN+rVV10 is typically 20 to 40% too narrow, by our tests, and can be under half the real one."]}, "run_times": {"this_property": ["r²SCAN single point, 2 runs (4 atoms): 6 s (100 k-points) and 11 s (384 k-points) on 4 vCPUs (Intel Xeon).", "r²SCAN single point with band energies, 3 runs (4 atoms, 245 k-points): from 7 s (bands at 11 k-points) to 16 s (bands at 310 k-points) on 4 vCPUs (Intel Xeon), summing to 32 s.", "r²SCAN+SOC single point with band energies (4 atoms, 144 k-points, with a search for the band edges over many further k-points): 8 s on 16 vCPUs (Intel Xeon).", "Together these used 5.4 vCPU-minutes."]}}